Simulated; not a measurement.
{"formula": "Ti3IrN", "space_group": "Pm-3m", "property": "Bader charges", "method": {"name": "r²SCAN, with Bader's analysis of the density", "program": "our DFT code", "known_error": "In our tests on over 100 crystals, our DFT code's and VASP's mean charges of an element differed by 0.01 e in the median, and by about 0.3 e at most, in perchlorates, where our DFT code's match a calculation with all the electrons."}, "notes": ["A Bader charge is not an oxidation state: in a salt it's usually smaller, and in an alloy it also counts how the atoms share the space.", "Our own script averages the atoms' charges, and gives any maximum of the density on a bond between two like atoms of a non-metal or metalloid to those atoms.", "Electrons between the atoms, as in an electride, count as an atom's unless the density has a maximum there.", "The values leave out spin–orbit coupling."], "structure": {"cell": {"a": 4.067}, "sites": [["Ti", "3c", 0, 0.5, 0.5], ["Ir", "1a", 0, 0, 0], ["N", "1b", 0.5, 0.5, 0.5]], "relaxed_in": "r²SCAN", "starting_structure": "a calculated one from the Alexandria database"}, "values": {"mean_charges_e": {"Ti": 1.53, "Ir": -2.65, "N": -1.95}, "mean_basin_volumes_Å3": {"Ti": 9.4, "Ir": 28.5, "N": 10.6}}, "ground_state": {"method": "r²SCAN", "program": "our DFT code", "energy_above_hull_meV_per_atom": 91, "magnetic_order": "none"}, "notes_on_the_results": {"notes": ["The remaining notes are on the crystal's structure and ground state.", "The crystal lies 91 meV per atom above another structure of this formula, one from Alexandria in space group Imma."]}, "run_times": {"this_property": ["Our DFT code, r²SCAN single point with Bader charges (5 atoms, 1,372 k-points): 10 s on 4 vCPUs (Intel Xeon)."]}}